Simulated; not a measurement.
{"formula": "CaCePa2O8", "space_group": "I-4m2", "property": "refractive index and optical absorption", "method": {"name": "r²SCAN by independent particles, moved to HSE06's gap, without excitons, local fields, phonons or spin–orbit coupling", "program": "dft", "known_error": "In our tests on 54 crystals with direct gaps over 1.2 eV, it missed the refractive index measured below the gap by 3% on average, while Abbe numbers were about a quarter too high, and absorption near the edge was often only half the measured."}, "notes": ["The onsets share the error of HSE06's gap. In our three tests on gaps that end in an empty f level, HSE06 without spin–orbit coupling lay 0 to 1.1 eV above the measured optical gap.", "The remaining notes are on the crystal's structure and ground state.", "Few compounds of Pa have been made, so a missing competing phase is likelier than usual.", "Where empty 5f levels set the gap, that in r²SCAN can be far narrower than a hybrid functional's, and we haven't tested it against measurement."], "caution": "Some of these results are doubtful; see the notes after them.", "values": {"refractive_index_at_long_wavelengths": 2.23, "electronic_permittivity": 4.98, "refractive_index_at_589_nm": 2.31, "birefringence_at_long_wavelengths": 0.0, "birefringence_at_589_nm": 0.003, "abbe_number": 20, "onset_of_direct_absorption_at_1_per_μm_eV": 3.78, "onset_above_band_gap_eV": 0.25, "onset_of_direct_absorption_at_10_per_μm_eV": 3.95, "direct_absorption_at_589_nm_per_μm": 0, "efficiency_of_an_ideal_solar_cell_0.5_μm_thick_by_direct_absorption_percent": 0.4}, "structure": {"cell": {"a": 5.403, "c": 10.734}, "sites": [["Ca", "2a", 0, 0, 0], ["Ce", "2c", 0, 0.5, 0.25], ["Pa", "2b", 0, 0, 0.5], ["Pa", "2d", 0, 0.5, 0.75], ["O", "16j", 0.2364, 0.2453, 0.6272]], "relaxed_in": "r²SCAN", "starting_structure": "a calculated one from the Alexandria database"}, "ground_state": {"method": "r²SCAN", "program": "dft", "energy_above_hull_meV_per_atom": 0, "magnetic_order": "none"}, "notes_on_the_results": {"notes": ["Every transition is moved up by 1.35 eV, which makes the least direct gap 3.53 eV, as in HSE06. That is also its band gap.", "The transition across r²SCAN's least direct gap, at Γ, is forbidden or nearly so: its Kane energy 2|p|²/m is under 0.01 eV. No transition at that point up to 3.0 eV higher has a mean Kane energy of 1 eV.", "Some polarisation reaches 1 per μm at 3.76 eV, and at 3.90 eV all of them do, a spread of 0.14 eV. By axis, it is first reached at 3.76 eV across c and 3.90 eV along c.", "Up to 11 eV, the mean ε₂, smoothed by 0.1 eV, has peaks of 3.6 at 4.3 eV and 7.1 at 5.9 eV.", "If p, d or f levels of Pa form a band edge, spin–orbit coupling mixes them, which can brighten a weak or forbidden transition, though not one that parity forbids, and can shrink the spread between polarisations. r²SCAN misplaces the f levels of Ce and Pa, so the transitions from or to them are unreliable.", "Spin–orbit coupling, which is left out, narrows the least direct gap by 0.07 eV, and may move the onsets by as much."]}, "run_times": {"this_property": ["HSE06 single point with band energies (12 atoms, 75 k-points, bands at 7 k-points): 90 s on 16 vCPUs (Intel Xeon).", "r²SCAN single point with independent-particle optics (12 atoms, 5×5×5 k-mesh, 124 bands, k·p interpolation between the k-points): 30 s on 4 vCPUs (AMD EPYC).", "r²SCAN single point with independent-particle optics (12 atoms, 5×5×5 k-mesh, 1 k-point for the optics, 59 empty bands): 12 s on 4 vCPUs (AMD EPYC).", "Together these used 27 vCPU-minutes."]}}